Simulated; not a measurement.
{"formula": "Y2PtSi2", "space_group": "C2/m", "property": "magnetic ordering temperature, exchange couplings and magnons", "method": {"name": "r²SCAN linear response, with a classical Monte Carlo", "program": "The DFT code and UppASD 6.0.2"}, "notes": ["The spins are turned slightly, with all the electrons free to relax, and the energy is mapped on E = −Σ J e·e over pairs of unit vectors, so a positive J favours parallel spins.", "The Curie–Weiss temperature is much rougher than an ordering temperature, and can have the wrong sign where couplings compete.", "A coupling's neighbours are the number of such pairs that an atom of its first site has, on average.", "An element's sites are numbered as they come in the structure.", "The values leave out spin–orbit coupling.", "The remaining notes are on the crystal's structure and ground state.", "r²SCAN can give a metal moments that are too large, or that the real one lacks, and can choose the wrong order."], "caution": "Some of these results are doubtful; see the notes after them.", "structure": {"cell": {"a": 10.365, "b": 4.277, "c": 10.233, "beta": 118.26}, "sites": [["Y", "4i", 0.0096, 0, 0.3259], ["Y", "4i", 0.1903, 0, 0.1064], ["Pt", "4i", 0.269, 0, 0.6562], ["Si", "4i", 0.3596, 0, 0.4434], ["Si", "4i", 0.4874, 0, 0.114]], "relaxed_in": "r²SCAN", "starting_structure": "a calculated one from the Open Quantum Materials Database"}, "values": {"curie_temperature_K": 130, "mean_field_temperature_K": 195, "curie_weiss_temperature_K": 195, "model_keeps_the_order": true, "magnon_bandwidth_meV": 286, "mean_spins_with_what_they_induce_μB": {"Y2": 0.51}, "chief_couplings": [{"pair": "Y2–Y2", "distance_Å": 3.49, "neighbours": 1, "J_meV": 4.8}, {"pair": "Y2–Y2", "distance_Å": 3.66, "neighbours": 2, "J_meV": 13.6}, {"pair": "Y2–Y2", "distance_Å": 4.28, "neighbours": 2, "J_meV": 3.6}, {"pair": "Y2–Y2", "distance_Å": 5.52, "neighbours": 2, "J_meV": 1.0}, {"pair": "Y2–Y2", "distance_Å": 5.61, "neighbours": 4, "J_meV": 1.4}, {"pair": "Y2–Y2", "distance_Å": 7.07, "neighbours": 2, "J_meV": -0.6}, {"pair": "Y2–Y2", "distance_Å": 7.56, "neighbours": 1, "J_meV": 0.9}, {"pair": "Y2–Y2", "distance_Å": 7.69, "neighbours": 1, "J_meV": 1.2}]}, "ground_state": {"method": "r²SCAN", "program": "dft", "energy_above_hull_meV_per_atom": 15, "magnetic_order": "ferromagnetic", "kind_of_order_is_decided_in_this_method": false}, "notes_on_the_results": {"notes": ["No d or f shell in it has a moment of over 0.25 μB, so the model takes the atoms with the largest moments for its spins. Such moments needn't act as rigid spins, so its temperatures may be far off.", "In this calculation it is a metal. The moment on Y1 (0.11 μB) counts as induced, and not as a spin. Induced moments are by Hirshfeld's partitioning.", "All of one atom's couplings add up to: Y2 +50.4 meV. The model fades them out between 12 and 24 Å, and each sum is of the faded ones, though the chief couplings are given whole.", "In the model this order is stable against every small turn, so no spiral, canting or other order lies lower.", "Moments this small change their size as they turn, which the model leaves out, so the temperatures may be wrong by a factor of two or more.", "The magnons are from linear spin-wave theory without anisotropy, and the stiffness D of ħω = Dq² is 725 meV Å², the geometric mean of three principal values that run from 520 to 1300. That is an exchange stiffness A of 1.5 pJ/m. But the long waves depend too much on distant couplings for that to be given as a value. The higher magnons would be broadened by the electrons' spin flips. The model holds these small moments at a fixed size, so its magnons may be far off.", "The response is on a k-mesh of 540 points, with a smearing of 0.1 eV.", "A metal's distant couplings converge slowly. In our test on 142 metals of up to 16 atoms, by the force theorem, a k-mesh 1.5 times as fine, with the couplings faded out by 36 Å, changed the mean-field temperature by a median 1%. It changed those stiffnesses and magnon speeds that we would give as values by a median 3%, and one in ten by over 14%, and it reversed the order's stability against small turns in 9 of the metals."]}, "run_times": {"this_property": ["r²SCAN single point (10 atoms, 100 k-points, spin-polarised, light settings): 19 s on 4 vCPUs (AMD EPYC).", "r²SCAN single point with exchange couplings (10 atoms, 540 k-points, spin-polarised): 12 min on 16 vCPUs (Intel Xeon).", "UppASD, classical Heisenberg Monte Carlo temperature scan with the model's ground state and spin waves (2 spins and 580 couplings per cell, supercells of some thousands of spins): 5.0 min on 2 vCPUs (AMD EPYC).", "Together these used 3.5 vCPU-hours."]}}